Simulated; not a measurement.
{"formula": "Cu2Zn", "space_group": "Cmmm", "property": "Bader charges", "method": {"name": "r²SCAN, with Bader's analysis of the density", "program": "our DFT code", "known_error": "In our tests on over 100 crystals, our DFT code's and VASP's mean charges of an element differed by 0.01 e in the median, and by about 0.3 e at most, in perchlorates, where our DFT code's match a calculation with all the electrons."}, "notes": ["A Bader charge is not an oxidation state: in a salt it's usually smaller, and in an alloy it also counts how the atoms share the space.", "Our own script averages the atoms' charges, and gives any maximum of the density on a bond between two like atoms of a non-metal or metalloid to those atoms.", "Electrons between the atoms, as in an electride, count as an atom's unless the density has a maximum there."], "caution": "The crystal's structure or ground state is in some doubt; see the notes after the results.", "values": {"mean_charges_e": {"Cu": -0.1, "Zn": 0.19}, "mean_basin_volumes_Å3": {"Cu": 12.2, "Zn": 12.0}}, "structure": {"cell": {"a": 3.649, "b": 11.031, "c": 3.606}, "sites": [["Cu", "2a", 0, 0, 0], ["Cu", "2c", 0.5, 0, 0.5], ["Cu", "4i", 0, 0.3351, 0], ["Zn", "4j", 0, 0.1637, 0.5]], "relaxed_in": "r²SCAN", "starting_structure": "a calculated one from the Alexandria database"}, "ground_state": {"method": "r²SCAN", "program": "our DFT code", "energy_above_hull_meV_per_atom": 4, "magnetic_order": "none"}, "notes_on_the_results": {"notes": ["The remaining notes are on the crystal's structure and ground state.", "Learned potentials relaxed some other structures of this formula and put them higher, and DFT didn't calculate them, so one may still be lower."]}, "run_times": {"this_property": ["Our DFT code, r²SCAN single point with Bader charges (6 atoms, 1,200 k-points): 34 s on 4 vCPUs (AMD EPYC)."]}}